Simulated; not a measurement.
{"material": "amorphous Al₀.₈Si₀.₂N₁.₀₇ on monolayer WSe₂", "family": "amorphous insulators on monolayer channels", "design": {"channel": "WSe2", "host": "Al", "guest": "Si", "share": 0.2, "nitrogen": 1}, "what": "one periodic stack of amorphous Al₀.₈Si₀.₂N₁.₀₇ and monolayer WSe₂, with two interfaces", "formula": "Al64W12H8N88Se24Si16", "method": "A stack is periodic, with one perfect trigonal prismatic sheet of 12 formula units between the two faces of a film of the insulator. The film was melted and quenched alone by the learned potential PET-MAD, with every mass set to 25 u, and four hydrogens on each face, which extra anions balance (two H₂O in an oxide). Restraints kept it within 21 Å, the anions apart, and each hydrogen on an anion near its face. That potential, with D3's dispersion, laid the sheet on the film and set the stack's height. Then r²SCAN+rVV10 relaxed its atoms for up to about eight steps at Γ, and r²SCAN at one other k-point lined up the sheet and the film's middle by the potentials at their atoms. The insulator's edges are medians over 6 cells of the glass alone, which PET-MAD quenched and r²SCAN relaxed. They are from PBE0 with 1/ε∞ of exact exchange, in one snapshot of PET-MAD's zero-point and 300 K vibrations. The sheet is cut from the 2H crystal, as r²SCAN+rVV10 relaxes that. Its edges are the free sheet's in HSE06, each moved as spin–orbit coupling moves r²SCAN's. The code is our DFT code, but for the crystal, the spin–orbit shifts and the glass's ε∞, which are VASP's.", "check_against_measurements": {"summary": "This method failed its check, against 20 barriers for holes by photoemission on MoS₂ and WS₂ of one or more layers. A change of insulator was 1.31 eV off (root mean square), where 0.5 was allowed and predicting no change gives 1.28. The values were 1.0 eV off, and the worst, one each of TiO₂ and ZnO, 2.5 eV. Three changes of channel on silica were 0.95 eV off, against 0.57. Six conduction edges by internal photoemission were from 0.4 eV too low to 1.4 eV too high. These figures are from before hydrogen was tethered to the anions in the melt. The channel's gap, which the barrier for electrons subtracts, is unchecked, as are the density, the permittivity and the bonds.", "properties": {}}, "caveats": ["The barriers rest on the dipoles of the film's faces, which the potential and the assumed amount of hydrogen set, and the standard errors leave that out. The potential feels no long-range field, and nothing keeps a film unpolarised. So a stack's barriers are for the film's middle, between faces whose own can differ by 2 eV. An insulator that is grown on a sheet may meet it quite differently, and its screening of the sheet's gap isn't included.", "A stack has a gap if r²SCAN gives it over 0.3 eV at its one k-point. The others are averaged in, and the mean is unsound if they are the majority.", "By our own rule, a cell is partly crystallised if its cations' strongest Bragg peak is over half a perfect crystal's. Glassy ones have 0.15 to 0.4 of it, and some lie between.", "The hybrid's gaps of these glasses can miss those of real films by about 2 eV either way. Silica's is 9.9 eV against a measured 8.9 (Afanas'ev and Stesmans, 2000).", "The quick quench leaves defects in some films, such as molecules of water, or silicon with under four anions."], "this_stack": {"electron_barrier_ev": 0.945, "hole_barrier_ev": 1.475, "r2scan_gap_at_one_k_point_ev": 1.838}, "mean_of_all_stacks": {"electron_barrier_ev": 1.267, "hole_barrier_ev": 1.153, "percent_with_a_gap": 100.0}, "partly_crystallised": false, "strongest_bragg_peak_of_the_cations": 0.181, "closest_pair_across_without_hydrogen": {"atoms": "Se–N", "angstrom": 2.92}, "hydrogens_on_no_anion": 0, "oxygens_with_two_or_more_hydrogens": 0, "silicons_with_under_four_anions": 1, "quench_ps": 14.4, "structure_from_learned_potential": {"lattice_angstrom": [[11.424, 0.0, 0.0], [-5.712, 9.894, 0.0], [0.0, 0.0, 26.485]], "sites_fractional": [["W", 0.1624, 0.6542, 0.0526], ["Se", 0.8283, 0.3198, 0.9895], ["Se", 0.8302, 0.3233, 0.1159], ["W", 0.3286, 0.9882, 0.0527], ["Se", 0.9964, 0.6543, 0.989], ["Se", 0.995, 0.6548, 0.1147], ["W", 0.163, 0.1534, 0.0521], ["Se", 0.8264, 0.8215, 0.9897], ["Se", 0.8298, 0.8201, 0.1154], ["W", 0.3294, 0.4884, 0.0526], ["Se", 0.9955, 0.1551, 0.9909], ["Se", 0.9984, 0.1559, 0.1158], ["W", 0.4967, 0.8216, 0.0545], ["Se", 0.1629, 0.4881, 0.9896], ["Se", 0.163, 0.4885, 0.1156], ["W", 0.4964, 0.3208, 0.0521], ["Se", 0.1625, 0.9872, 0.9884], ["Se", 0.1587, 0.984, 0.1132], ["W", 0.6618, 0.6541, 0.0527], ["Se", 0.3298, 0.3219, 0.9892], ["Se", 0.3295, 0.3206, 0.1144], ["W", 0.8292, 0.9881, 0.0538], ["Se", 0.4961, 0.6564, 0.9903], ["Se", 0.4955, 0.6528, 0.1163], ["W", 0.6627, 0.1559, 0.0537], ["Se", 0.3321, 0.8221, 0.9917], ["Se", 0.3273, 0.8214, 0.1163], ["W", 0.829, 0.4874, 0.0519], ["Se", 0.4971, 0.1539, 0.9893], ["Se", 0.4941, 0.155, 0.1158], ["W", 0.9937, 0.8197, 0.0509], ["Se", 0.6621, 0.4879, 0.9894], ["Se", 0.6628, 0.4872, 0.115], ["W", 0.9962, 0.3226, 0.0528], ["Se", 0.6632, 0.9891, 0.9922], ["Se", 0.6634, 0.9895, 0.1171], ["Al", 0.1888, 0.4591, 0.2821], ["Al", 0.1082, 0.9601, 0.2462], ["N", 0.6264, 0.5852, 0.2439], ["N", 0.7479, 0.0868, 0.6307], ["N", 0.9632, 0.8484, 0.7394], ["Al", 0.7768, 0.4957, 0.4538], ["N", 0.9207, 0.9908, 0.8752], ["N", 0.1433, 0.2878, 0.8596], ["Al", 0.6583, 0.4714, 0.6759], ["N", 0.601, 0.8892, 0.8804], ["Si", 0.6138, 0.347, 0.5842], ["Al", 0.3416, 0.0739, 0.6022], ["Al", 0.158, 0.4638, 0.3767], ["N", 0.0764, 0.9568, 0.4709], ["N", 0.4483, 0.9929, 0.5933], ["Si", 0.984, 0.6319, 0.5312], ["N", 0.4654, 0.6394, 0.7309], ["N", 0.7034, 0.363, 0.8369], ["Al", 0.8998, 0.5243, 0.6413], ["N", 0.3, 0.4895, 0.613], ["N", 0.6146, 0.327, 0.4411], ["N", 0.4992, 0.6427, 0.4123], ["Al", 0.6712, 0.6869, 0.4139], ["N", 0.8849, 0.4872, 0.5019], ["Al", 0.3284, 0.2266, 0.5215], ["N", 0.4146, 0.8729, 0.3408], ["Al", 0.9106, 0.4865, 0.3585], ["Al", 0.284, 0.6983, 0.33], ["Al", 0.8541, 0.5175, 0.8651], ["N", 0.929, 0.7401, 0.5595], ["Al", 0.6346, 0.2203, 0.391], ["Al", 0.3685, 0.2276, 0.7082], ["N", 0.7076, 0.8907, 0.4376], ["N", 0.0198, 0.5422, 0.871], ["N", 0.2516, 0.9066, 0.4142], ["Si", 0.8686, 0.2036, 0.783], ["N", 0.8838, 0.9908, 0.5313], ["Al", 0.2486, 0.6777, 0.4966], ["Al", 0.0492, 0.7086, 0.285], ["Al", 0.9799, 0.1739, 0.5129], ["N", 0.9678, 0.0663, 0.6484], ["Al", 0.0909, 0.4444, 0.8415], ["Al", 0.0992, 0.7942, 0.6042], ["Si", 0.716, 0.8758, 0.5461], ["Al", 0.1472, 0.701, 0.711], ["N", 0.6791, 0.5815, 0.4619], ["N", 0.7445, 0.8157, 0.6035], ["N", 0.1148, 0.5958, 0.3746], ["Al", 0.4472, 0.9063, 0.526], ["Al", 0.5435, 0.1791, 0.4831], ["N", 0.1457, 0.9768, 0.5887], ["N", 0.6983, 0.5163, 0.7485], ["N", 0.2478, 0.4138, 0.4179], ["N", 0.5673, 0.7118, 0.5274], ["N", 0.6372, 0.973, 0.5322], ["Al", 0.1188, 0.7238, 0.8595], ["N", 0.4787, 0.4117, 0.6849], ["N", 0.0295, 0.8052, 0.8371], ["N", 0.2079, 0.5791, 0.7177], ["Al", 0.4247, 0.929, 0.4088], ["N", 0.0601, 0.8052, 0.3463], ["N", 0.8074, 0.7864, 0.3687], ["Al", 0.0419, 0.1972, 0.7038], ["N", 0.125, 0.7434, 0.4915], ["Al", 0.2291, 0.2324, 0.2358], ["N", 0.2032, 0.8444, 0.7554], ["N", 0.4706, 0.4187, 0.3679], ["N", 0.9637, 0.3057, 0.6775], ["Al", 0.062, 0.1169, 0.8256], ["Si", 0.2611, 0.4002, 0.4802], ["Al", 0.0916, 0.7237, 0.41], ["N", 0.1659, 0.6323, 0.2718], ["Al", 0.0262, 0.4459, 0.7248], ["N", 0.2261, 0.5102, 0.5116], ["N", 0.4743, 0.9298, 0.7215], ["Al", 0.8062, 0.6464, 0.2547], ["N", 0.2802, 0.411, 0.2385], ["N", 0.4936, 0.068, 0.8335], ["N", 0.4007, 0.8118, 0.4641], ["Al", 0.3962, 0.2452, 0.3436], ["N", 0.9661, 0.5681, 0.7077], ["Al", 0.3251, 0.618, 0.7701], ["Si", 0.7579, 0.9593, 0.8506], ["N", 0.8142, 0.6337, 0.6545], ["Al", 0.0849, 0.1695, 0.337], ["Al", 0.5189, 0.5148, 0.7462], ["N", 0.0369, 0.5919, 0.5893], ["Al", 0.5495, 0.0767, 0.7594], ["Si", 0.7941, 0.9506, 0.6472], ["N", 0.1896, 0.0687, 0.8009], ["N", 0.3039, 0.072, 0.6715], ["Al", 0.8538, 0.3212, 0.5175], ["N", 0.4234, 0.2643, 0.5868], ["N", 0.213, 0.2396, 0.6815], ["N", 0.0689, 0.0983, 0.2719], ["N", 0.9881, 0.3662, 0.7861], ["N", 0.9808, 0.3004, 0.5615], ["Al", 0.8732, 0.6656, 0.7229], ["N", 0.6523, 0.5186, 0.5756], ["Si", 0.3677, 0.1186, 0.2451], ["Si", 0.4286, 0.0086, 0.3097], ["N", 0.2654, 0.9879, 0.29], ["N", 0.4842, 0.2049, 0.7541], ["Al", 0.3689, 0.1226, 0.8078], ["Al", 0.3477, 0.3604, 0.634], ["Si", 0.8943, 0.7027, 0.3569], ["Al", 0.0042, 0.9259, 0.5355], ["N", 0.4875, 0.0684, 0.2482], ["N", 0.4162, 0.4032, 0.493], ["N", 0.8624, 0.5806, 0.308], ["Al", 0.454, 0.4513, 0.2605], ["Al", 0.2037, 0.974, 0.3578], ["N", 0.9781, 0.7831, 0.2389], ["N", 0.2744, 0.5508, 0.8306], ["N", 0.4629, 0.4321, 0.8111], ["Al", 0.1329, 0.0603, 0.6507], ["N", 0.8745, 0.2102, 0.4666], ["Al", 0.5476, 0.8234, 0.7041], ["Al", 0.669, 0.1924, 0.8514], ["N", 0.9566, 0.0876, 0.3907], ["N", 0.2911, 0.7914, 0.8778], ["N", 0.7309, 0.2114, 0.7462], ["N", 0.2438, 0.0937, 0.2035], ["Al", 0.8659, 0.7957, 0.8515], ["N", 0.7575, 0.8411, 0.8111], ["N", 0.1609, 0.2243, 0.4952], ["N", 0.3174, 0.5551, 0.3324], ["N", 0.7273, 0.893, 0.7032], ["N", 0.061, 0.3199, 0.3335], ["Al", 0.5248, 0.4206, 0.4343], ["Al", 0.3158, 0.4218, 0.8393], ["Si", 0.3903, 0.5087, 0.3794], ["Al", 0.6338, 0.0877, 0.5822], ["Al", 0.8447, 0.9142, 0.7524], ["N", 0.4799, 0.1409, 0.3519], ["Al", 0.4589, 0.9097, 0.8633], ["N", 0.4554, 0.7573, 0.6411], ["N", 0.9566, 0.1151, 0.7657], ["N", 0.582, 0.0742, 0.4387], ["Al", 0.6348, 0.4924, 0.8325], ["N", 0.3545, 0.0776, 0.5013], ["Al", 0.7117, 0.0449, 0.4669], ["N", 0.7689, 0.6159, 0.8707], ["Al", 0.3411, 0.5912, 0.6739], ["Al", 0.5777, 0.5537, 0.5185], ["Al", 0.672, 0.3406, 0.7661], ["Al", 0.4231, 0.6573, 0.5772], ["N", 0.3987, 0.2706, 0.2723], ["Al", 0.9352, 0.2014, 0.6189], ["Si", 0.8331, 0.9287, 0.3974], ["Al", 0.1369, 0.4726, 0.5735], ["N", 0.8111, 0.3072, 0.3705], ["N", 0.7769, 0.1205, 0.8365], ["N", 0.7138, 0.3547, 0.6425], ["Si", 0.3645, 0.8275, 0.6173], ["Si", 0.2113, 0.9339, 0.4731], ["Al", 0.9118, 0.235, 0.3916], ["Al", 0.3222, 0.9418, 0.704], ["Al", 0.7684, 0.2265, 0.6768], ["N", 0.2137, 0.1404, 0.3722], ["Si", 0.7814, 0.6817, 0.598], ["N", 0.3267, 0.7457, 0.5602], ["N", 0.227, 0.8051, 0.6522], ["Al", 0.1206, 0.1126, 0.4345], ["N", 0.6566, 0.2434, 0.545], ["N", 0.8956, 0.6054, 0.4057], ["Si", 0.0971, 0.8921, 0.7818], ["Al", 0.5258, 0.7588, 0.4611], ["H", 0.2084, 0.6675, 0.237], ["H", 0.6163, 0.6493, 0.2197], ["H", 0.9833, 0.0894, 0.256], ["H", 0.5865, 0.1277, 0.2396], ["H", 0.5686, 0.7939, 0.8933], ["H", 0.1366, 0.2651, 0.8973], ["H", 0.9529, 0.0301, 0.9105], ["H", 0.2913, 0.7059, 0.8889]]}, "structure_after_r2scan": {"lattice_angstrom": [[11.424, 0.0, 0.0], [-5.712, 9.894, 0.0], [0.0, 0.0, 26.485]], "sites_fractional": [["W", 0.089, 0.6092, 0.0562], ["Se", 0.7569, 0.2762, 0.9913], ["Se", 0.7574, 0.2786, 0.1179], ["W", 0.2564, 0.944, 0.0557], ["Se", 0.9249, 0.6102, 0.9918], ["Se", 0.9209, 0.6096, 0.1182], ["W", 0.09, 0.1095, 0.0545], ["Se", 0.7562, 0.7783, 0.9915], ["Se", 0.7569, 0.7762, 0.118], ["W", 0.2569, 0.4449, 0.0548], ["Se", 0.922, 0.111, 0.9927], ["Se", 0.9249, 0.1112, 0.1183], ["W", 0.4233, 0.7773, 0.0566], ["Se", 0.0904, 0.4451, 0.992], ["Se", 0.0911, 0.4434, 0.119], ["W", 0.4239, 0.2765, 0.0542], ["Se", 0.0908, 0.9429, 0.9913], ["Se", 0.0875, 0.9421, 0.1173], ["W", 0.5901, 0.6104, 0.0545], ["Se", 0.257, 0.2776, 0.9915], ["Se", 0.257, 0.2775, 0.1164], ["W", 0.7563, 0.9435, 0.0557], ["Se", 0.4236, 0.6125, 0.9919], ["Se", 0.4241, 0.6094, 0.1185], ["W", 0.5904, 0.111, 0.0553], ["Se", 0.2557, 0.7757, 0.9942], ["Se", 0.2558, 0.7774, 0.1197], ["W", 0.7564, 0.4437, 0.0541], ["Se", 0.4232, 0.1087, 0.9916], ["Se", 0.4243, 0.1114, 0.1177], ["W", 0.9224, 0.7761, 0.0542], ["Se", 0.5897, 0.4438, 0.991], ["Se", 0.5898, 0.443, 0.1174], ["W", 0.9246, 0.2786, 0.0552], ["Se", 0.5885, 0.9433, 0.9939], ["Se", 0.5908, 0.9452, 0.1193], ["Al", 0.1937, 0.4616, 0.2801], ["Al", 0.1179, 0.965, 0.246], ["N", 0.6346, 0.5936, 0.2437], ["N", 0.7634, 0.0977, 0.6311], ["N", 0.9837, 0.8619, 0.7371], ["Al", 0.7865, 0.5044, 0.4536], ["N", 0.9409, 0.0012, 0.8746], ["N", 0.161, 0.3001, 0.8583], ["Al", 0.6757, 0.4827, 0.6752], ["N", 0.6247, 0.9047, 0.881], ["Si", 0.6292, 0.3562, 0.5831], ["Al", 0.3579, 0.0824, 0.6022], ["Al", 0.1677, 0.4676, 0.3755], ["N", 0.0899, 0.962, 0.4701], ["N", 0.4622, 0.9989, 0.5916], ["Si", 0.9995, 0.6412, 0.5302], ["N", 0.4852, 0.65, 0.7312], ["N", 0.7228, 0.3795, 0.8384], ["Al", 0.9159, 0.5338, 0.64], ["N", 0.3188, 0.4998, 0.6121], ["N", 0.6279, 0.3311, 0.4419], ["N", 0.5155, 0.6679, 0.4029], ["Al", 0.6545, 0.6406, 0.3952], ["N", 0.8932, 0.4963, 0.5025], ["Al", 0.339, 0.2341, 0.5221], ["N", 0.4242, 0.8806, 0.3395], ["Al", 0.9222, 0.4923, 0.359], ["Al", 0.294, 0.7035, 0.3285], ["Al", 0.8774, 0.54, 0.8638], ["N", 0.9448, 0.7495, 0.5577], ["Al", 0.6461, 0.2261, 0.3908], ["Al", 0.3875, 0.2385, 0.708], ["N", 0.722, 0.9109, 0.4384], ["N", 0.0406, 0.5579, 0.8715], ["N", 0.2674, 0.9142, 0.4141], ["Si", 0.8881, 0.217, 0.7824], ["N", 0.9018, 0.0012, 0.531], ["Al", 0.2656, 0.6847, 0.4962], ["Al", 0.0581, 0.7134, 0.2848], ["Al", 0.9923, 0.183, 0.5122], ["N", 0.985, 0.0779, 0.6475], ["Al", 0.1089, 0.4583, 0.8413], ["Al", 0.1137, 0.8023, 0.6042], ["Si", 0.7343, 0.887, 0.5441], ["Al", 0.1654, 0.7101, 0.7102], ["N", 0.6802, 0.583, 0.4565], ["N", 0.7604, 0.8255, 0.602], ["N", 0.1284, 0.6021, 0.374], ["Al", 0.4676, 0.9074, 0.5256], ["Al", 0.5534, 0.1828, 0.4835], ["N", 0.1608, 0.9852, 0.5894], ["N", 0.7187, 0.5285, 0.7456], ["N", 0.2652, 0.4269, 0.417], ["N", 0.5851, 0.7225, 0.5257], ["N", 0.6564, 0.9851, 0.5326], ["Al", 0.1426, 0.7383, 0.8582], ["N", 0.4964, 0.4229, 0.685], ["N", 0.0403, 0.8063, 0.8348], ["N", 0.2268, 0.5887, 0.7171], ["Al", 0.4374, 0.9291, 0.4089], ["N", 0.0738, 0.8147, 0.3466], ["N", 0.8105, 0.7831, 0.3675], ["Al", 0.0588, 0.208, 0.7028], ["N", 0.1413, 0.7505, 0.4908], ["Al", 0.2318, 0.235, 0.235], ["N", 0.2218, 0.8521, 0.7557], ["N", 0.4978, 0.4414, 0.3704], ["N", 0.9796, 0.3155, 0.6776], ["Al", 0.0811, 0.128, 0.8246], ["Si", 0.2714, 0.4074, 0.4794], ["Al", 0.107, 0.7305, 0.4104], ["N", 0.1727, 0.6356, 0.2709], ["Al", 0.0444, 0.4573, 0.7239], ["N", 0.2319, 0.5139, 0.5098], ["N", 0.4938, 0.9415, 0.7226], ["Al", 0.8154, 0.6542, 0.2557], ["N", 0.2813, 0.4137, 0.2345], ["N", 0.5157, 0.0823, 0.8334], ["N", 0.4189, 0.815, 0.4639], ["Al", 0.4151, 0.2614, 0.3426], ["N", 0.9849, 0.5801, 0.7061], ["Al", 0.3454, 0.6332, 0.7698], ["Si", 0.7794, 0.9737, 0.8503], ["N", 0.8321, 0.6443, 0.6525], ["Al", 0.0953, 0.1715, 0.3372], ["Al", 0.5432, 0.5282, 0.7476], ["N", 0.0526, 0.6017, 0.5886], ["Al", 0.5694, 0.0905, 0.7597], ["Si", 0.811, 0.9614, 0.6462], ["N", 0.2059, 0.0748, 0.8011], ["N", 0.3222, 0.0815, 0.6717], ["Al", 0.8667, 0.3309, 0.5165], ["N", 0.4403, 0.2733, 0.5867], ["N", 0.2307, 0.2484, 0.6818], ["N", 0.0762, 0.1004, 0.2721], ["N", 0.0068, 0.38, 0.7857], ["N", 0.9935, 0.3097, 0.5611], ["Al", 0.8913, 0.677, 0.721], ["N", 0.6686, 0.5278, 0.5727], ["Si", 0.3754, 0.1276, 0.2448], ["Si", 0.4398, 0.0189, 0.3089], ["N", 0.2775, 0.9989, 0.2902], ["N", 0.5014, 0.2175, 0.7547], ["Al", 0.3854, 0.1289, 0.8076], ["Al", 0.3658, 0.3705, 0.6339], ["Si", 0.9091, 0.7109, 0.3578], ["Al", 0.0208, 0.9355, 0.5354], ["N", 0.4964, 0.0783, 0.2468], ["N", 0.426, 0.4109, 0.4943], ["N", 0.8732, 0.5877, 0.3088], ["Al", 0.4573, 0.459, 0.2542], ["Al", 0.2187, 0.9834, 0.3582], ["N", 0.9876, 0.7882, 0.2391], ["N", 0.2931, 0.566, 0.8302], ["N", 0.4833, 0.4464, 0.8133], ["Al", 0.1494, 0.0682, 0.6516], ["N", 0.8887, 0.221, 0.4657], ["Al", 0.5662, 0.8342, 0.7042], ["Al", 0.6914, 0.2084, 0.8507], ["N", 0.9664, 0.0843, 0.3902], ["N", 0.3138, 0.8113, 0.88], ["N", 0.7496, 0.2265, 0.7469], ["N", 0.2506, 0.0986, 0.2031], ["Al", 0.8817, 0.8064, 0.8518], ["N", 0.7777, 0.8554, 0.8103], ["N", 0.1722, 0.2317, 0.4938], ["N", 0.3239, 0.5563, 0.3294], ["N", 0.7456, 0.9019, 0.7022], ["N", 0.0687, 0.3207, 0.3342], ["Al", 0.529, 0.4132, 0.4378], ["Al", 0.3335, 0.4364, 0.8391], ["Si", 0.4021, 0.5228, 0.3781], ["Al", 0.6487, 0.0971, 0.5822], ["Al", 0.8642, 0.9266, 0.7513], ["N", 0.4963, 0.1553, 0.3496], ["Al", 0.482, 0.925, 0.8641], ["N", 0.4738, 0.7678, 0.6414], ["N", 0.9741, 0.1267, 0.7648], ["N", 0.59, 0.0796, 0.438], ["Al", 0.6432, 0.4961, 0.8431], ["N", 0.3651, 0.0888, 0.5007], ["Al", 0.7247, 0.0582, 0.4663], ["N", 0.7837, 0.6295, 0.8751], ["Al", 0.3615, 0.6003, 0.6741], ["Al", 0.5933, 0.565, 0.5159], ["Al", 0.6883, 0.3572, 0.7673], ["Al", 0.446, 0.6686, 0.5782], ["N", 0.4061, 0.2822, 0.2716], ["Al", 0.95, 0.2119, 0.6186], ["Si", 0.837, 0.9238, 0.3988], ["Al", 0.1517, 0.4815, 0.5729], ["N", 0.8233, 0.3122, 0.3703], ["N", 0.7985, 0.1348, 0.8363], ["N", 0.73, 0.3658, 0.6413], ["Si", 0.3801, 0.8344, 0.6168], ["Si", 0.2267, 0.9429, 0.4726], ["Al", 0.9225, 0.2364, 0.3903], ["Al", 0.341, 0.9509, 0.7038], ["Al", 0.7848, 0.2387, 0.6769], ["N", 0.2315, 0.1529, 0.3727], ["Si", 0.7973, 0.6909, 0.5962], ["N", 0.3446, 0.7502, 0.5602], ["N", 0.2443, 0.814, 0.6517], ["Al", 0.1292, 0.1158, 0.4341], ["N", 0.6699, 0.2509, 0.5445], ["N", 0.9101, 0.6125, 0.4063], ["Si", 0.1136, 0.8994, 0.7808], ["Al", 0.552, 0.7689, 0.457], ["H", 0.2142, 0.6706, 0.236], ["H", 0.6308, 0.663, 0.2203], ["H", 0.9873, 0.0875, 0.2579], ["H", 0.5951, 0.1389, 0.2382], ["H", 0.5925, 0.8095, 0.894], ["H", 0.155, 0.2776, 0.8959], ["H", 0.973, 0.0411, 0.9098], ["H", 0.3115, 0.7269, 0.8942]]}, "definitions": "The barrier for holes is the channel's valence edge less the insulator's, and that for electrons is the insulator's conduction edge less the channel's. By our own rule, the glass's valence edge passes over one filled level for every 20 anions, which in oxides usually puts it 0.2 to 0.7 eV under the highest, and with nitrogen can put it further. Its conduction edge passes over up to as many empty levels that are spread over fewer than ten atoms.", "run_times": ["r²SCAN and HSE06 on the channel in our DFT code, 2 runs (3 to 12 atoms): 24 to 45 s each on 16 vCPUs (AMD EPYC, Intel Xeon).", "melt, quench and vibrations of the glass with PET-MAD, 6 runs (124 atoms): 2,650 to 3,877 s each on 4 vCPUs (AMD EPYC).", "r²SCAN relaxation of the glass in our DFT code, 6 runs (124 atoms): 91 to 128 s each on 16 vCPUs (AMD EPYC, Intel Xeon).", "levels of the glass in our DFT code, once with HSE06 and twice with dielectric-dependent PBE0, 6 runs (124 atoms): 91 to 325 s each on 16 vCPUs (AMD EPYC).", "melt and quench of the film with PET-MAD, 16 runs (176 atoms): 1,138 to 3,242 s each on 4 vCPUs (AMD EPYC, Intel Xeon).", "relaxation of the sheet on the film with PET-MAD and D3, 16 runs (212 atoms): 374 to 795 s each on 4 vCPUs (AMD EPYC, Intel Xeon).", "r²SCAN+rVV10 relaxation of the stack in our DFT code, 16 runs (212 atoms): 62 to 147 s each on 16 vCPUs (AMD EPYC, Intel Xeon)."]}